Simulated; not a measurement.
{"formula": "RbTiVBr6", "space_group": "C2/c", "property": "Bader charges", "method": {"name": "r²SCAN+U+rVV10 (U = 1.4 eV on Ti and 1 eV on V), with Bader's analysis of the density", "program": "our DFT code", "known_error": "In our tests on over 100 crystals, our DFT code's and VASP's mean charges of an element differed by 0.01 e in the median, and by about 0.3 e at most, in perchlorates, where our DFT code's match a calculation with all the electrons."}, "notes": ["A Bader charge is not an oxidation state: in a salt it's usually smaller, and in an alloy it also counts how the atoms share the space.", "Our own script averages the atoms' charges, and gives any maximum of the density on a bond between two like atoms of a non-metal or metalloid to those atoms.", "The remaining notes are on the crystal's structure and ground state.", "The crystal's structure is within 0.1 Å of space group P-31c.", "In our tests on five chlorides and bromides, the gap in r²SCAN with a U was up to 1.5 eV too narrow.", "r²SCAN+U+rVV10 can choose the wrong magnetic order, or give one to a crystal that really has none.", "With a U, an order of the d orbitals can distort a crystal far more than it really does."], "caution": "The crystal's structure or ground state is in some doubt; see the notes after the results.", "values": {"mean_charges_e": {"Rb": 0.87, "Ti": 1.81, "V": 1.36, "Br": -0.67}, "mean_basin_volumes_Å3": {"Rb": 29.2, "Ti": 10.4, "V": 12.2, "Br": 37.7}}, "structure": {"cell": {"a": 6.762, "b": 11.699, "c": 15.13, "beta": 90.14}, "sites": [["Rb", "4a", 0, 0, 0], ["Ti", "4e", 0, 0.3331, 0.25], ["V", "4e", 0, 0.6685, 0.25], ["Br", "8f", 0.1352, 0.4985, 0.3481], ["Br", "8f", 0.1788, 0.1845, 0.3483], ["Br", "8f", 0.1868, 0.1823, 0.85]], "relaxed_in": "r²SCAN+U+rVV10 (U = 1.4 eV on Ti and 1 eV on V)", "starting_structure": "a calculated one from the Alexandria database"}, "ground_state": {"method": "r²SCAN+U+rVV10", "program": "our DFT code", "energy_above_hull_meV_per_atom": 40, "magnetic_order": "ferromagnetic", "kind_of_order_is_decided_in_this_method": false}, "notes_on_the_results": {"notes": ["The basins leave out 7% of the cell, where the density is under 0.001 electrons per bohr³.", "The remaining notes are on the crystal's structure and ground state.", "The crystal's relaxation began in space group P-31c with 18 atoms in the primitive cell, and didn't keep that symmetry.", "The magnetic order is undecided, since the lowest states are too close to rank with confidence.", "The gap depends on the order: in r²SCAN+U+rVV10 and on the same k-points, another state, with opposed spins and no net moment, has a gap that is 0.06 eV wider."]}, "run_times": {"this_property": ["Our DFT code, r²SCAN+U+rVV10 single point with Bader charges (18 atoms, 72 k-points, spin-polarised): 84 s on 16 vCPUs (AMD EPYC)."]}}